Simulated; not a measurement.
{"material": "amorphous SiO₂/largely crystalline HfO₂ with an oxide layer of 50% Ge and 50% Li, at 3.6×10¹⁴ cations/cm²", "family": "thinner and thicker dipole layers between amorphous silica and largely crystalline hafnia", "design": {"dopant": "Li", "codopant": "Ge", "share": 50, "cations": 4}, "added_cations_1e14_per_cm2": {"Ge": 1.81, "Li": 1.81}, "method": "Learned potentials made this structure. NEP89 quenched the two films, and PET-MAD relaxed them, and then, with every mass set to 25 u, melted the middle of the stack at 5000 K, held it at 3200 K for 4.5 ps, cooled it to 1400 K in 9 ps and then to 100 K, and relaxed it. r²SCAN at 500 eV (PAW, Γ point, dipole correction) then relaxed it for up to 12 steps, towards 0.12 eV/Å. Atoms tagged 0 stayed where the potentials put them, and those tagged 2 moved as one body. The undoped stacks' and crystalline oxides' values were calculated beforehand in the DFT code, with the same PAW files. A threshold shift is the vacuum step of a blank, which is the same stack with a layer of HfO₂, less this stack's. The blank's layer has as many cations as this one. What HSE06 adds to the blank is taken from a blank with eight. No cell was tested for whether bonds still join the silica to the hafnia.", "check_against_measurements": "At this dose the method failed its check. With La, Al and Y, mean shifts from the blank were 0.165 V off, where predicting no shift gives 0.166, though the three came out in the measured order. From the stack with no layer, which wasn't the check's zero, they were 0.05 V off. The measured values were interpolated or scaled from other doses, and the other elements and quantities are unchecked at this one. No measured shift was compared for Ge. No measured shift was compared for Li.", "limits": "There is no silicon channel, gate metal or fixed charge, and the layer was put at the interface by hand. The potentials have no explicit long-range electrostatics. PET-MAD's energies favour large dipoles more than r²SCAN's do, so it probably exaggerates differences between layers. The slab's free faces can set its gap. The melt's height is fixed by an assumed volume for each oxide, which the added thickness mostly repeats.", "note": "This is one small glass. Its step scatters from glass to glass by 0.6 to 1.2 V, depending on the layer, so only the mean of many is a prediction. A state's shares are as the DFT code divides it among the atoms, and another division would give other shares.", "zero_of_the_shifts": "The blank only adds HfO₂ to HfO₂, which should shift nothing, yet its vacuum step lies 0.21 ± 0.05 V from that of the stack with no layer, for an unknown cause. So the zero of these shifts is unsure by about that much, and those from the blank were mostly more negative than the measured ones.", "threshold_shift_of_all_cells_V": {"mean": -0.476, "standard_error": 0.076, "cells": 126, "mean_from_the_stack_with_no_layer": -0.257}, "r2SCAN": {"vacuum_step_hafnia_less_silica_eV": -0.783, "slab_gap_eV": 4.317, "highest_filled_state_shares": {"Si": 0.0, "O": 0.94, "Hf": 0.05, "Ge": 0.0, "Li": 0.0}, "lowest_empty_state_shares": {"Si": 0.01, "O": 0.42, "Hf": 0.56, "Ge": 0.01, "Li": 0.0}, "threshold_shift_V": -1.175, "largest_force_left_eV_per_angstrom": 0.058, "dopants": {"Ge": {"effective_coordination_number": 4.43, "oxygen_bond_angstrom": 1.795, "share_of_its_oxygens_on_Si": 0.0, "share_of_its_oxygens_on_Hf": 1.0}, "Li": {"effective_coordination_number": 2.44, "oxygen_bond_angstrom": 1.95, "share_of_its_oxygens_on_Si": 1.0, "share_of_its_oxygens_on_Hf": 0.75}}, "Si_O_Si_bridges": 41, "oxygens_on_one_Si": 14, "O_O_bonds": 0}, "structure_from_the_learned_potentials": {"cell_angstrom": [10.5, 10.5, 27.0], "elements": "Si Si Si O Si O Si O O O O Si Si Si Si O O Si O Si Si O O Si O Si O O Si O O Si O Si O Si Si O Si Si Si O O O O O O O O Si O O O O Si O O O O O O O O O O O O O O O O O O Hf Hf O O O O O O O O O Hf O O O O O O O O Hf O O O Hf O Hf O O Hf O Hf Hf Hf O O O Hf O O Hf Hf O O Hf O O Hf Hf O O O Hf Hf O O Hf Hf O Hf O O O O Hf Hf O O Hf O O Ge Li O Li O O O O Ge", "tags": "101111000111011101011101101001101000010001110000010101001001000001010111211112112111222122212111221211221122222222112222112121111211212112121221111111111", "positions_angstrom": [[3.35, 7.544, 10.952], [4.583, 10.281, 6.113], [4.419, 3.688, 13.068], [1.105, 0.29, 11.738], [7.241, 7.682, 10.682], [8.582, 3.895, 10.02], [7.96, 3.932, 8.499], [3.571, 0.845, 5.355], [2.392, 4.998, 7.617], [1.724, 6.461, 14.297], [6.278, 6.761, 9.73], [8.673, 6.196, 14.516], [2.43, 1.911, 5.872], [5.611, 9.806, 11.103], [5.237, 2.27, 10.494], [2.577, 0.459, 9.551], [4.439, 0.126, 7.716], [2.178, 5.672, 12.939], [9.932, 1.533, 7.371], [8.385, 2.426, 10.791], [0.257, 10.386, 13.082], [4.584, 8.572, 10.893], [4.771, 2.489, 8.894], [1.572, 9.994, 10.406], [4.456, 3.3, 11.449], [3.667, 1.329, 8.518], [3.208, 6.547, 9.666], [2.744, 3.464, 5.444], [8.448, 7.494, 6.67], [6.509, 8.604, 15.029], [6.102, 10.11, 12.591], [3.612, 7.319, 6.4], [0.956, 5.773, 11.944], [7.721, 10.218, 5.932], [0.664, 5.128, 5.751], [2.115, 6.365, 8.449], [6.062, 6.389, 8.139], [9.058, 2.553, 12.2], [2.249, 4.91, 5.992], [8.604, 1.15, 8.225], [9.87, 1.815, 5.768], [4.848, 1.644, 18.186], [0.276, 9.31, 9.589], [8.898, 7.427, 10.457], [9.361, 3.34, 5.43], [0.924, 1.578, 5.303], [7.606, 2.42, 8.04], [9.434, 7.773, 7.948], [8.337, 8.736, 5.63], [10.108, 7.84, 9.368], [4.711, 6.505, 7.278], [6.781, 2.367, 10.847], [7.852, 10.403, 7.544], [6.951, 9.254, 10.31], [9.651, 4.77, 6.174], [9.295, 4.494, 7.746], [0.67, 6.568, 9.23], [6.132, 10.405, 5.586], [3.072, 6.178, 5.344], [10.024, 2.862, 15.913], [4.128, 8.732, 5.814], [7.008, 7.414, 7.364], [8.808, 6.131, 5.84], [6.715, 4.896, 8.128], [2.352, 7.602, 7.41], [9.278, 9.974, 12.565], [8.712, 0.802, 5.188], [2.106, 8.56, 11.011], [2.51, 1.845, 7.499], [8.927, 1.208, 9.822], [6.766, 7.526, 12.267], [2.857, 4.21, 13.264], [8.782, 1.549, 21.738], [3.651, 3.027, 17.735], [8.78, 6.733, 17.739], [4.893, 10.421, 15.854], [4.81, 3.293, 16.083], [8.752, 3.3, 19.784], [8.923, 7.526, 13.639], [9.925, 4.987, 18.136], [1.098, 8.535, 21.812], [7.409, 3.15, 15.895], [7.425, 5.119, 17.599], [2.476, 0.621, 14.877], [4.907, 5.037, 20.268], [8.786, 8.541, 21.748], [8.75, 10.288, 19.792], [1.731, 6.563, 17.076], [6.027, 3.29, 19.972], [3.537, 1.541, 21.75], [8.755, 6.799, 19.783], [0.834, 9.087, 13.899], [0.782, 6.793, 19.983], [0.874, 1.249, 15.943], [7.624, 0.993, 14.341], [1.968, 2.228, 17.244], [3.538, 8.532, 21.738], [7.496, 6.79, 21.364], [4.04, 8.583, 13.883], [10.162, 5.045, 20.27], [5.292, 4.972, 13.595], [7.102, 6.125, 14.994], [7.491, 3.295, 21.364], [3.503, 6.77, 19.79], [5.951, 4.926, 16.246], [5.975, 1.653, 15.404], [10.162, 8.54, 20.281], [3.497, 10.294, 19.794], [3.498, 3.281, 19.784], [3.536, 5.028, 21.744], [10.163, 1.542, 20.276], [1.096, 1.543, 21.807], [1.093, 5.043, 21.802], [7.494, 10.292, 21.372], [3.56, 6.958, 17.502], [4.665, 6.505, 15.803], [0.775, 3.292, 19.986], [2.247, 10.288, 21.382], [6.347, 8.538, 21.796], [0.776, 10.29, 19.998], [8.912, 10.1, 17.692], [8.911, 2.664, 14.195], [6.341, 5.041, 21.794], [0.038, 1.261, 13.999], [8.783, 5.049, 21.735], [8.87, 3.407, 17.556], [7.676, 9.38, 13.509], [2.684, 8.663, 16.251], [7.109, 0.239, 16.898], [2.246, 6.784, 21.375], [5.343, 7.042, 13.886], [4.951, 8.484, 17.901], [4.906, 1.542, 20.274], [9.976, 8.384, 18.192], [6.344, 1.548, 21.797], [9.583, 1.54, 18.111], [7.567, 8.355, 17.459], [4.914, 8.536, 20.272], [0.975, 7.714, 15.575], [6.022, 10.291, 19.988], [10.356, 10.082, 16.311], [2.246, 3.288, 21.373], [6.028, 6.787, 19.974], [4.528, 5.084, 17.979], [6.12, 9.218, 16.73], [0.07, 7.483, 12.622], [5.042, 2.35, 13.768], [10.248, 5.114, 10.767], [9.034, 4.713, 14.005], [9.611, 6.633, 15.86], [4.918, 0.667, 10.572], [3.501, 6.587, 12.294], [3.453, 9.716, 15.054]]}, "structure_after_r2SCAN": {"cell_angstrom": [10.5, 10.5, 27.0], "elements": "Si Si Si O Si O Si O O O O Si Si Si Si O O Si O Si Si O O Si O Si O O Si O O Si O Si O Si Si O Si Si Si O O O O O O O O Si O O O O Si O O O O O O O O O O O O O O O O O O Hf Hf O O O O O O O O O Hf O O O O O O O O Hf O O O Hf O Hf O O Hf O Hf Hf Hf O O O Hf O O Hf Hf O O Hf O O Hf Hf O O O Hf Hf O O Hf Hf O Hf O O O O Hf Hf O O Hf O O Ge Li O Li O O O O Ge", "tags": "101111000111011101011101101001101000010001110000010101001001000001010111211112112111222122212111221211221122222222112222112121111211212112121221111111111", "positions_angstrom": [[3.423, 7.495, 10.94], [4.583, 10.281, 6.113], [4.571, 3.604, 13.053], [1.245, 0.268, 11.712], [7.294, 7.658, 10.621], [8.587, 3.877, 10.015], [7.96, 3.932, 8.499], [3.571, 0.845, 5.355], [2.392, 4.998, 7.617], [1.861, 6.476, 14.24], [6.285, 6.738, 9.724], [8.885, 6.109, 14.374], [2.43, 1.911, 5.872], [5.67, 9.774, 11.071], [5.275, 2.238, 10.479], [2.62, 0.427, 9.529], [4.439, 0.126, 7.716], [2.338, 5.604, 12.953], [9.932, 1.533, 7.371], [8.42, 2.398, 10.766], [0.415, 10.3, 13.038], [4.639, 8.545, 10.864], [4.771, 2.489, 8.894], [1.644, 9.943, 10.387], [4.503, 3.281, 11.426], [3.667, 1.329, 8.518], [3.241, 6.527, 9.639], [2.744, 3.464, 5.444], [8.448, 7.494, 6.67], [6.724, 8.487, 14.927], [6.222, 10.061, 12.538], [3.612, 7.319, 6.4], [1.138, 5.649, 11.926], [7.721, 10.218, 5.932], [0.664, 5.128, 5.751], [2.115, 6.365, 8.449], [6.062, 6.389, 8.139], [9.181, 2.489, 12.128], [2.249, 4.91, 5.992], [8.604, 1.15, 8.225], [9.87, 1.815, 5.768], [5.189, 1.518, 17.981], [0.338, 9.275, 9.578], [8.925, 7.393, 10.411], [9.361, 3.34, 5.43], [0.924, 1.578, 5.303], [7.606, 2.42, 8.04], [9.434, 7.773, 7.948], [8.337, 8.736, 5.63], [10.135, 7.821, 9.357], [4.711, 6.505, 7.278], [6.819, 2.331, 10.848], [7.852, 10.403, 7.544], [6.993, 9.224, 10.242], [9.651, 4.77, 6.174], [9.295, 4.494, 7.746], [0.685, 6.55, 9.228], [6.132, 10.405, 5.586], [3.072, 6.178, 5.344], [10.275, 2.814, 15.802], [4.128, 8.732, 5.814], [7.008, 7.414, 7.364], [8.808, 6.131, 5.84], [6.715, 4.896, 8.128], [2.352, 7.602, 7.41], [9.442, 9.911, 12.488], [8.712, 0.802, 5.188], [2.167, 8.503, 11.002], [2.51, 1.845, 7.499], [8.946, 1.174, 9.806], [6.875, 7.5, 12.209], [3.04, 4.17, 13.358], [9.125, 1.362, 21.566], [3.941, 2.882, 17.576], [9.018, 6.551, 17.58], [5.133, 10.303, 15.766], [5.033, 3.19, 15.908], [9.095, 3.113, 19.611], [9.099, 7.432, 13.488], [10.208, 4.818, 17.969], [1.44, 8.348, 21.639], [7.639, 3.016, 15.768], [7.693, 4.95, 17.466], [2.657, 0.511, 14.848], [5.249, 4.85, 20.095], [9.128, 8.354, 21.575], [9.092, 10.101, 19.619], [1.98, 6.442, 16.986], [6.369, 3.104, 19.799], [3.879, 1.355, 21.577], [9.098, 6.612, 19.61], [1.013, 8.998, 13.812], [1.125, 6.606, 19.81], [1.055, 1.153, 15.922], [7.815, 0.893, 14.225], [2.237, 2.097, 17.159], [3.88, 8.345, 21.566], [7.839, 6.603, 21.192], [4.222, 8.487, 13.823], [10.505, 4.858, 20.097], [5.509, 4.862, 13.529], [7.33, 6.029, 14.899], [7.833, 3.108, 21.192], [3.846, 6.584, 19.617], [6.195, 4.796, 16.107], [6.178, 1.53, 15.287], [10.505, 8.353, 20.108], [3.839, 10.107, 19.621], [3.84, 3.094, 19.612], [3.878, 4.841, 21.572], [10.505, 1.356, 20.104], [1.438, 1.356, 21.634], [1.435, 4.856, 21.629], [7.836, 10.105, 21.2], [3.809, 6.822, 17.381], [4.889, 6.377, 15.697], [1.117, 3.106, 19.813], [2.59, 10.102, 21.209], [6.689, 8.351, 21.623], [1.118, 10.103, 19.826], [9.202, 9.904, 17.541], [9.111, 2.573, 14.115], [6.684, 4.854, 21.621], [0.205, 1.158, 13.974], [9.125, 4.862, 21.562], [9.13, 3.264, 17.423], [7.832, 9.291, 13.38], [2.944, 8.568, 16.226], [7.41, 0.087, 16.771], [2.588, 6.598, 21.202], [5.512, 6.947, 13.803], [5.246, 8.328, 17.783], [5.248, 1.355, 20.101], [10.294, 8.177, 17.996], [6.686, 1.361, 21.624], [9.964, 1.343, 17.881], [7.846, 8.206, 17.333], [5.256, 8.349, 20.099], [1.158, 7.71, 15.617], [6.364, 10.105, 19.815], [10.66, 9.852, 16.166], [2.589, 3.102, 21.2], [6.371, 6.6, 19.801], [4.829, 4.923, 17.839], [6.386, 9.096, 16.621], [0.402, 7.425, 12.701], [5.202, 2.223, 13.659], [10.291, 5.024, 10.901], [9.233, 4.621, 13.872], [9.834, 6.529, 15.712], [4.968, 0.637, 10.556], [3.646, 6.508, 12.251], [3.663, 9.626, 15.001]]}, "run_times": ["melt and quench of 2 cells with the learned potential PET-MAD, 64 runs (153 atoms): 1,897 to 5,195 s each on 4 vCPUs (AMD EPYC, Intel Xeon).", "r²SCAN relaxation, 127 runs (153 atoms): 91 to 842 s each on 16 vCPUs (AMD EPYC, Intel Xeon).", "HSE06 single point, 4 runs (153 atoms): 380 to 517 s each on 16 vCPUs (AMD EPYC)."]}